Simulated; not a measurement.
{"formula": "Y3Mg3AgAu2", "space_group": "P-62m", "property": "relaxed structure and formation energy", "method": {"name": "r²SCAN", "program": "our DFT code", "known_error": "On alloys and other crystals with few anions or none in our tests, it missed measured formation enthalpies by 0.05 eV per atom and volumes by 1.5% on average. Its competing phases and elements may have used any of our builds. Put on one zero, their energies agreed within 0.13 meV per atom in nine of ten, but about one magnetic run in fifty ended in another state."}, "notes": ["A learned potential took the relaxation's first steps, and DFT finished it. No distortion of lower symmetry was looked for, except any that an order of spins or orbitals brings, so the crystal may be unstable against one.", "The values with spin–orbit coupling rest on a further run, with no atom moved. All the others leave it out. In our tests on six compounds, our DFT code and VASP differed by 0.01 eV per atom on average in the coupling's effect on the formation energy.", "The hull is built from a list of measured and predicted phases of these elements, in the same method. Most of those were relaxed by a learned potential and then loosely by DFT, which in a few left the potential's cell as it was.", "In our tests the cohesive energies of 22 transition metals missed by 0.4 eV per atom on average, and a compound carries its elements' errors in proportion.", "The states at the Fermi level are averaged over about 0.1 eV.", "The formation energy is relative to hcp Y (ferromagnetic in r²SCAN, unlike the real metal; the moments lower that metal by about 40 meV per Y atom), hcp Mg, fcc Ag and fcc Au.", "Our list of phases has no other structure of this formula, so none was compared."], "values": {"formation_energy_eV_per_atom": -0.594, "energy_above_hull_meV_per_atom": 0, "cohesive_energy_eV_per_atom": 3.62, "band_gap_eV": 0.0, "states_at_fermi_level_per_eV_per_atom": 0.74, "unenhanced_sommerfeld_coefficient_mJ_per_K2_per_mol_of_atoms": 1.75, "density_g_per_cm3": 6.79, "volume_Å3_per_atom": 22.86, "magnetic_order": "none", "formation_energy_with_spin_orbit_eV_per_atom": -0.616, "band_gap_with_spin_orbit_eV": 0.0, "states_at_fermi_level_with_spin_orbit_per_eV_per_atom": 0.67, "dimensions_of_bonding": 3, "is_polar": false, "nearest_neighbours_Å": {"Mg–Ag": 2.77, "Mg–Au": 2.95, "Y–Au": 3.06}, "neighbours": {"Y": "4 Au at 3.06 Å, 1 Ag at 3.20 Å and 6 Mg (2 at 3.27 and 4 at 3.43 Å)", "Mg": "2 Ag at 2.77 Å, 2 Au at 2.95 Å, 6 Y (2 at 3.27 and 4 at 3.43 Å) and 2 Mg at 3.31 Å", "Ag": "6 Mg at 2.77 Å and 3 Y at 3.20 Å", "Au": "3 Mg at 2.95 Å and 6 Y at 3.06 Å"}, "lowest_mixture_of_other_formulas": [{"formula": "YMgAu", "space_group": "P-62m", "share_of_atoms": 0.667, "formation_energy_eV_per_atom": -0.738, "structure_is_from": "the Materials Project"}, {"formula": "YMgAg", "space_group": "P-62m", "share_of_atoms": 0.333, "formation_energy_eV_per_atom": -0.284, "structure_is_from": "the Materials Project"}], "energy_above_that_mixture_meV_per_atom": -7}, "structure": {"cell": {"a": 7.694, "c": 4.013}, "sites": [["Y", "3f", 0.4158, 0, 0], ["Mg", "3g", 0.7518, 0, 0.5], ["Ag", "1a", 0, 0, 0], ["Au", "2d", "1/3", "2/3", 0.5]], "relaxed_in": "r²SCAN", "before_relaxation": {"source": "a calculated one from the Open Quantum Materials Database", "space_group": "P-62m", "cell": {"a": 7.678, "c": 4.077}, "sites": [["Y", "3f", 0.416, 0, 0], ["Mg", "3g", 0.7514, 0, 0.5], ["Ag", "1a", 0, 0, 0], ["Au", "2d", "1/3", "2/3", 0.5]]}}, "notes_on_the_results": {"notes": ["The relaxed crystal is itself among the listed phases, one from OQMD.", "No lower state came from starting with parallel or opposed spins."]}, "run_times": {"relaxation_and_ground_state": ["The learned potential PET-MAD, first guess at the structure, which DFT may not use (9 atoms): 15 s on 4 vCPUs (AMD EPYC).", "Our DFT code, r²SCAN single point, 10 runs (9 atoms): from 11 s (225 k-points, light settings) to 39 s (225 k-points, spin-polarised, light settings) on 4 vCPUs (AMD EPYC), summing to 3.5 min.", "Our DFT code, r²SCAN single point, 4 runs (18 atoms, spin-polarised, light settings): from 13 s (5×5×5 k-mesh) to 38 s (162 k-points) on 16 vCPUs (AMD EPYC), summing to 1.8 min.", "Our DFT code, r²SCAN relaxation (9 atoms, 250 k-points, 6 steps): 31 s on 4 vCPUs (AMD EPYC).", "Our DFT code, r²SCAN relaxation (9 atoms, 588 k-points, 7 steps): 14 s on 16 vCPUs (AMD EPYC).", "Our DFT code, r²SCAN single point with band energies (9 atoms, 250 k-points, bands at 120 k-points): 12 s on 16 vCPUs (AMD EPYC).", "Our DFT code, r²SCAN single point with density of states (9 atoms, 112 k-points, 896-point k-mesh for the density of states): 18 s on 4 vCPUs (AMD EPYC).", "Our DFT code, r²SCAN+SOC single point with density of states (9 atoms, 112 k-points, 896-point k-mesh for the density of states): 24 s on 16 vCPUs (AMD EPYC).", "Together these used 61 vCPU-minutes."]}}